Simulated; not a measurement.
{"material": "Nb₃Sb on CdSe(000-1)", "family": "metallic compounds on III–V and II–VI semiconductors", "design": {"semiconductor": "CdSe", "face": "(000-1)", "contact": "Nb3Sb"}, "name": "Nb₃Sb on CdSe(000-1)", "semiconductor": "CdSe", "semiconductor_face": "(000-1)", "contact": "Nb3Sb", "contact_structure": "relaxed from COD 1538942", "contact_space_group": "Pm-3n", "spin": "none, so any magnetic order is left out", "terminating_element": null, "segregated_element": null, "method": "Periodic cells of alternating semiconductor and contact, each with two interfaces and its own orientation of the contact, which takes the strain. The learned potential PET-MAD chose each cell's endings and arrangement. Our DFT code then relaxed all but the semiconductor's middle in r²SCAN (PAW, 480 eV). A barrier joins r²SCAN's Fermi level to the bulk's HSE06 band edges through the electrostatic potential in that middle, with spin–orbit coupling in the valence edge. It is the named face's, and the interface energy is the mean of that face's and the opposite one's. The interface energy is against the bulk semiconductor and the strained contact, whose strain energy is the learned potential's, at the chemical potentials given, which are in the middle of any range that is left free, and against the pure element for any added atoms. That with no reservoir has each cell at the potentials that favour it least, of those that the two crystals allow. A relaxation has settled once its forces are under 0.12 eV/Å and the next step promises under 0.03 eV, or once they are under 0.35 eV/Å and two steps have gained under 0.03 eV.", "check_against_measurements": {"summary": "This method failed its comparison with measurements on such contacts. Against 47 published barriers of cleanly laid contacts on III–V crystals, nearly all pure metals and two on an antimony-covered face, it was 0.30 eV off (root mean square), and 0.19 eV too low on average. The difference between two contacts on one crystal was 0.22 eV off, which is worse than the 0.17 eV of predicting none, though the difference between two semiconductors under one metal did beat that. These compounds, the ordered alloys and interface energies are unchecked. So these values are this method's, and aren't known to be a real contact's.", "properties": {}}, "notes": ["on this polar face the barrier is rough, as the potential's slope in the semiconductor's middle is followed in a straight line to the face", "every interface is clean and at 0 K; the search lets the outer 3 to 4 Å of each crystal mix, which for a reactive metal can take up most or all of the contact, as that may be only 11 Å thick", "the search is short and can miss the lowest arrangement, and the barriers have no image lowering or band bending", "the k-mesh is shifted to leave out the zone's centre, so states at a band's very edge aren't sampled; a negative barrier means that the Fermi level lies in the band, and its size is rough", "VASP supplied the band edges' small steps from the k-mesh to the true extrema, and the spin–orbit shift", "the search could add or remove outer atoms, so the element that meets the contact needn't be the one that usually ends this face", "the comparison with measurements above has no II–VI crystal; in a separate one, electron barriers on ZnS, ZnTe and CdTe were nearly 0.4 eV too low"], "caution": "Some of these results are doubtful; see the notes after them.", "electron_barrier_eV": 0.07, "hole_barrier_eV": 1.35, "hse06_band_gap_eV": 1.41, "interface_energy_J_per_m2": 0.65, "interface_energy_with_no_reservoir_J_per_m2": 1.18, "values_are": "means over the cells", "cells_without_a_result": 0, "barrier_standard_error_eV": 0.15, "barrier_standard_error_is": "from these cells' scatter", "chemical_potentials_against_the_elements_eV": {"Cd": -0.76, "Se": -0.76, "Nb": -0.24, "Sb": -0.73}, "cells": [{"contact_face": "(111)", "contact_strains_percent": [0.8, 0.8], "area_angstrom2": 49.1, "formula": "Cd21Nb27Sb9Se25", "electron_barrier_eV": -0.08, "hole_barrier_eV": 1.5, "interface_energy_J_per_m2": 0.65, "rough_electron_barrier_at_the_opposite_face_eV": -0.2, "depth_of_the_deepest_atom_whose_bonding_differs_from_the_bulks_angstrom": 3.5, "k_mesh": [4, 4, 1], "largest_force_eV_per_angstrom": 0.117, "relaxation_settled": true, "thickest_mixed_layer_angstrom": 0.1, "contact_atoms": 36, "contact_atoms_over_3.6_angstrom_from_the_semiconductors": 22, "structure_from_the_learned_potential": {"lattice_angstrom": [[6.519, 3.764, 0.0], [-6.519, 3.764, 0.0], [5.32, -0.083, 40.293]], "species": ["Sb", "Nb", "Nb", "Nb", "Sb", "Nb", "Nb", "Nb", "Se", "Se", "Sb", "Se", "Cd", "Cd", "Cd", "Se", "Se", "Se", "Cd", "Cd", "Cd", "Se", "Se", "Se", "Cd", "Cd", "Cd", "Se", "Se", "Se", "Cd", "Cd", "Cd", "Se", "Se", "Se", "Cd", "Cd", "Cd", "Se", "Se", "Se", "Cd", "Cd", "Cd", "Se", "Se", "Se", "Cd", "Cd", "Cd", "Se", "Se", "Se", "Se", "Nb", "Nb", "Nb", "Sb", "Nb", "Nb", "Nb", "Sb", "Nb", "Nb", "Nb", "Sb", "Nb", "Nb", "Nb", "Sb", "Nb", "Nb", "Nb", "Sb", "Nb", "Nb", "Nb", "Sb", "Nb", "Nb", "Nb"], "cartesian_positions_angstrom": [[4.416, 2.677, -15.507], [-1.474, 3.684, -14.801], [-0.009, 0.846, -14.782], [1.687, 3.526, -14.777], [-4.239, 2.679, -14.287], [-0.312, 5.591, -13.204], [2.723, 1.61, -13.201], [4.279, 4.516, -13.197], [0.41, 0.614, -12.15], [1.693, 4.036, -12.144], [-1.863, 3.339, -12.057], [4.416, 2.62, -11.431], [-2.146, 3.783, -9.239], [2.177, 3.728, -9.312], [-0.044, 0.019, -9.29], [2.155, 1.236, -8.458], [-2.204, 1.258, -8.428], [0.042, 5.038, -8.447], [2.173, 1.255, -5.757], [-2.173, 1.255, -5.757], [0.0, 5.018, -5.757], [-2.173, 3.764, -4.877], [0.0, 0.0, -4.877], [2.173, 3.764, -4.877], [-2.173, 3.764, -2.212], [0.0, 0.0, -2.212], [2.173, 3.764, -2.212], [2.173, 1.255, -1.332], [-2.173, 1.255, -1.332], [0.0, 5.018, -1.332], [2.173, 1.255, 1.332], [-2.173, 1.255, 1.332], [0.0, 5.018, 1.332], [-2.173, 3.764, 2.212], [0.0, 0.0, 2.212], [2.173, 3.764, 2.212], [-2.173, 3.764, 4.877], [0.0, 0.0, 4.877], [2.173, 3.764, 4.877], [2.173, 1.255, 5.757], [-2.173, 1.255, 5.757], [0.0, 5.018, 5.757], [2.229, 1.297, 8.374], [-2.245, 1.252, 8.373], [-0.007, 4.913, 8.444], [0.011, 0.019, 9.211], [-2.206, 3.746, 9.363], [2.204, 3.73, 9.408], [-0.58, 1.073, 11.462], [2.606, 2.951, 12.021], [-2.719, 4.212, 12.029], [-0.008, 3.584, 12.66], [3.761, 5.311, 12.832], [-5.592, 3.91, 13.593], [-1.482, 6.135, 14.565], [-0.696, 1.948, 14.754], [1.322, 4.211, 14.811], [2.563, 1.616, 14.852], [-3.295, 2.617, 15.814], [-6.131, 3.568, 16.213], [-1.007, 4.425, 16.406], [3.702, 3.52, 16.489], [1.036, 2.526, 17.183], [1.543, 5.421, 17.895], [-1.641, 1.636, 17.919], [-3.272, 4.511, 17.937], [-1.11, 6.36, 18.681], [1.054, 0.689, 19.433], [2.686, 3.55, 19.427], [-0.585, 3.55, 19.438], [-3.297, 2.587, 20.188], [-1.123, 0.722, 20.947], [0.514, 5.411, 20.947], [-2.766, 5.408, 20.944], [1.055, 2.59, 21.723], [3.231, 4.474, 22.478], [-1.664, 3.54, 22.47], [-4.932, 3.528, 22.471], [-1.122, 6.354, 23.205], [1.034, 4.54, 23.981], [2.742, 1.624, 23.971], [-0.628, 1.614, 23.965]]}, "structure_relaxed_in_r2scan": {"lattice_angstrom": [[6.519, 3.764, 0.0], [-6.519, 3.764, 0.0], [5.299, -0.089, 40.265]], "species": ["Sb", "Nb", "Nb", "Nb", "Sb", "Nb", "Nb", "Nb", "Se", "Se", "Sb", "Se", "Cd", "Cd", "Cd", "Se", "Se", "Se", "Cd", "Cd", "Cd", "Se", "Se", "Se", "Cd", "Cd", "Cd", "Se", "Se", "Se", "Cd", "Cd", "Cd", "Se", "Se", "Se", "Cd", "Cd", "Cd", "Se", "Se", "Se", "Cd", "Cd", "Cd", "Se", "Se", "Se", "Cd", "Cd", "Cd", "Se", "Se", "Se", "Se", "Nb", "Nb", "Nb", "Sb", "Nb", "Nb", "Nb", "Sb", "Nb", "Nb", "Nb", "Sb", "Nb", "Nb", "Nb", "Sb", "Nb", "Nb", "Nb", "Sb", "Nb", "Nb", "Nb", "Sb", "Nb", "Nb", "Nb"], "cartesian_positions_angstrom": [[4.431, 2.669, -15.513], [-1.437, 3.641, -14.81], [-0.008, 0.878, -14.783], [1.712, 3.521, -14.759], [-4.22, 2.699, -14.271], [-0.353, 5.634, -13.194], [2.729, 1.615, -13.191], [4.281, 4.503, -13.194], [0.432, 0.581, -12.122], [1.691, 4.092, -12.133], [-1.844, 3.362, -12.045], [4.381, 2.639, -11.391], [-2.157, 3.768, -9.256], [2.173, 3.712, -9.35], [-0.062, 0.001, -9.324], [2.14, 1.223, -8.437], [-2.212, 1.245, -8.401], [0.039, 5.025, -8.424], [2.173, 1.255, -5.757], [-2.173, 1.255, -5.757], [0.0, 5.018, -5.757], [-2.173, 3.764, -4.877], [0.0, 0.0, -4.877], [2.173, 3.764, -4.877], [-2.173, 3.764, -2.212], [0.0, 0.0, -2.212], [2.173, 3.764, -2.212], [2.173, 1.255, -1.332], [-2.173, 1.255, -1.332], [0.0, 5.018, -1.332], [2.173, 1.255, 1.332], [-2.173, 1.255, 1.332], [0.0, 5.018, 1.332], [-2.173, 3.764, 2.212], [0.0, 0.0, 2.212], [2.173, 3.764, 2.212], [-2.173, 3.764, 4.877], [0.0, 0.0, 4.877], [2.173, 3.764, 4.877], [2.173, 1.255, 5.757], [-2.173, 1.255, 5.757], [0.0, 5.018, 5.757], [2.229, 1.296, 8.392], [-2.226, 1.258, 8.398], [-0.002, 4.928, 8.479], [0.014, 0.026, 9.238], [-2.199, 3.748, 9.353], [2.208, 3.734, 9.376], [-0.516, 1.07, 11.538], [2.659, 2.955, 12.024], [-2.7, 4.194, 12.065], [0.044, 3.591, 12.6], [3.761, 5.308, 12.814], [-5.58, 3.866, 13.658], [-1.474, 6.101, 14.552], [-0.675, 1.969, 14.816], [1.297, 4.22, 14.799], [2.575, 1.598, 14.899], [-3.306, 2.574, 15.844], [-6.146, 3.612, 16.277], [-0.99, 4.435, 16.416], [3.69, 3.5, 16.472], [1.041, 2.55, 17.207], [1.511, 5.406, 17.903], [-1.617, 1.626, 17.922], [-3.293, 4.522, 17.923], [-1.124, 6.347, 18.7], [1.049, 0.69, 19.434], [2.694, 3.537, 19.434], [-0.604, 3.541, 19.423], [-3.304, 2.591, 20.162], [-1.138, 0.734, 20.928], [0.539, 5.4, 20.946], [-2.789, 5.406, 20.939], [1.038, 2.587, 21.712], [3.215, 4.464, 22.453], [-1.67, 3.527, 22.473], [-4.922, 3.528, 22.437], [-1.13, 6.362, 23.153], [1.02, 4.562, 23.958], [2.73, 1.628, 23.97], [-0.658, 1.624, 23.98]]}}, {"contact_face": "(100)", "contact_strains_percent": [0.8, -3.0], "area_angstrom2": 81.8, "formula": "Cd34Nb56Sb18Se41", "electron_barrier_eV": 0.21, "hole_barrier_eV": 1.2, "interface_energy_J_per_m2": 0.65, "rough_electron_barrier_at_the_opposite_face_eV": -0.06, "depth_of_the_deepest_atom_whose_bonding_differs_from_the_bulks_angstrom": 3.9, "k_mesh": [4, 4, 1], "largest_force_eV_per_angstrom": 0.08, "relaxation_settled": true, "thickest_mixed_layer_angstrom": 0.1, "contact_atoms": 74, "contact_atoms_over_3.6_angstrom_from_the_semiconductors": 50, "structure_from_the_learned_potential": {"lattice_angstrom": [[6.519, 3.764, 0.0], [-8.692, 7.528, 0.0], [1.8, 0.204, 43.217]], "species": ["Nb", "Nb", "Nb", "Nb", "Nb", "Nb", "Nb", "Nb", "Nb", "Sb", "Sb", "Sb", "Nb", "Nb", "Nb", "Se", "Se", "Nb", "Se", "Se", "Se", "Se", "Cd", "Cd", "Cd", "Cd", "Cd", "Se", "Se", "Se", "Se", "Se", "Cd", "Cd", "Cd", "Cd", "Cd", "Se", "Se", "Se", "Se", "Se", "Cd", "Cd", "Cd", "Cd", "Cd", "Se", "Se", "Se", "Se", "Se", "Cd", "Cd", "Cd", "Cd", "Cd", "Se", "Se", "Se", "Se", "Se", "Cd", "Cd", "Cd", "Cd", "Cd", "Se", "Se", "Se", "Se", "Se", "Cd", "Cd", "Cd", "Cd", "Cd", "Se", "Se", "Se", "Se", "Se", "Cd", "Cd", "Cd", "Cd", "Se", "Se", "Se", "Se", "Se", "Nb", "Nb", "Nb", "Nb", "Nb", "Sb", "Sb", "Sb", "Nb", "Nb", "Nb", "Nb", "Nb", "Sb", "Sb", "Nb", "Nb", "Nb", "Nb", "Nb", "Nb", "Sb", "Nb", "Nb", "Nb", "Nb", "Nb", "Nb", "Nb", "Nb", "Nb", "Sb", "Sb", "Sb", "Nb", "Nb", "Nb", "Sb", "Sb", "Sb", "Nb", "Nb", "Nb", "Nb", "Nb", "Nb", "Nb", "Nb", "Nb", "Nb", "Nb", "Nb", "Nb", "Nb", "Nb", "Sb", "Sb", "Sb"], "cartesian_positions_angstrom": [[-1.256, 6.582, -16.152], [-6.34, 7.854, -16.14], [3.786, 5.348, -16.116], [-0.692, 3.811, -15.012], [-4.337, 10.081, -15.012], [1.836, 3.15, -14.995], [0.723, 8.776, -14.996], [-1.79, 9.395, -14.985], [-3.248, 4.341, -14.962], [-3.839, 7.2, -15.008], [-0.163, 0.973, -14.989], [1.262, 5.968, -14.709], [-1.511, 6.713, -13.483], [-6.382, 7.744, -13.404], [3.995, 5.304, -13.296], [-1.822, 4.176, -12.686], [3.016, 2.78, -12.639], [-3.041, 9.743, -12.605], [-0.434, 8.984, -12.567], [-3.86, 7.374, -11.87], [-0.11, 0.79, -11.816], [2.429, 5.887, -11.26], [-2.471, 3.523, -9.534], [2.138, 3.966, -9.406], [-4.328, 7.608, -9.248], [6.602, 3.837, -9.22], [0.047, 7.382, -8.922], [2.231, 1.418, -8.494], [-4.365, 5.067, -8.434], [-2.108, 8.829, -8.456], [4.397, 4.941, -8.326], [-0.244, 4.847, -8.495], [2.173, 1.255, -5.757], [-4.346, 5.018, -5.757], [-2.173, 8.782, -5.757], [4.346, 5.018, -5.757], [0.0, 5.018, -5.757], [-4.346, 7.528, -4.877], [-2.173, 3.764, -4.877], [0.0, 7.528, -4.877], [0.0, 0.0, -4.877], [2.173, 3.764, -4.877], [-4.346, 7.528, -2.212], [-2.173, 3.764, -2.212], [0.0, 7.528, -2.212], [0.0, 0.0, -2.212], [2.173, 3.764, -2.212], [2.173, 1.255, -1.332], [-4.346, 5.018, -1.332], [-2.173, 8.782, -1.332], [4.346, 5.018, -1.332], [0.0, 5.018, -1.332], [2.173, 1.255, 1.332], [-4.346, 5.018, 1.332], [-2.173, 8.782, 1.332], [4.346, 5.018, 1.332], [0.0, 5.018, 1.332], [-4.346, 7.528, 2.212], [-2.173, 3.764, 2.212], [0.0, 7.528, 2.212], [0.0, 0.0, 2.212], [2.173, 3.764, 2.212], [-4.346, 7.528, 4.877], [-2.173, 3.764, 4.877], [0.0, 7.528, 4.877], [0.0, 0.0, 4.877], [2.173, 3.764, 4.877], [2.173, 1.255, 5.757], [-4.346, 5.018, 5.757], [-2.173, 8.782, 5.757], [4.346, 5.018, 5.757], [0.0, 5.018, 5.757], [2.34, 1.269, 8.435], [-4.34, 5.227, 8.43], [-2.284, 8.675, 8.417], [4.255, 4.996, 8.386], [0.099, 4.931, 8.365], [-2.188, 3.761, 9.138], [0.0, 0.028, 9.103], [0.023, 7.487, 9.164], [-4.343, 7.564, 9.585], [2.203, 3.755, 9.531], [-1.051, 3.84, 11.501], [-0.587, 6.82, 11.581], [6.294, 3.904, 11.638], [1.676, 3.864, 12.241], [-1.959, 8.972, 12.592], [-6.557, 8.545, 12.734], [-2.894, 5.667, 12.72], [-1.775, 1.806, 13.296], [1.444, 6.648, 13.451], [-4.169, 7.893, 13.632], [-3.03, 3.718, 14.834], [2.712, 4.909, 14.937], [-7.452, 7.428, 15.022], [2.026, 2.373, 15.028], [4.833, 2.922, 15.082], [-5.28, 5.623, 15.094], [-0.171, 4.266, 15.086], [-1.637, 8.671, 15.183], [-2.366, 6.202, 15.22], [-0.905, 1.733, 16.026], [0.557, 6.815, 16.071], [-4.519, 8.03, 16.349], [3.094, 6.171, 17.547], [1.597, 1.158, 17.664], [-3.968, 5.237, 17.663], [-2.54, 10.266, 17.667], [3.602, 3.331, 17.659], [1.098, 4.005, 17.652], [-1.453, 4.565, 17.667], [-6.522, 5.85, 17.691], [-1.957, 7.421, 17.78], [-0.928, 1.781, 18.915], [-4.546, 8.054, 19.011], [0.595, 6.782, 18.942], [2.008, 2.404, 20.313], [-1.608, 8.678, 20.348], [-3.059, 3.633, 20.29], [-7.446, 7.44, 20.318], [-2.372, 6.161, 20.346], [2.7, 4.935, 20.287], [4.888, 3.04, 20.317], [-5.249, 5.534, 20.325], [-0.18, 4.285, 20.309], [-0.912, 1.78, 21.617], [-4.526, 8.051, 21.662], [0.55, 6.791, 21.627], [1.622, 1.156, 22.971], [-1.986, 7.418, 22.986], [3.083, 6.166, 22.985], [-6.52, 5.838, 22.965], [-1.45, 4.569, 22.966], [3.621, 3.33, 22.966], [-2.532, 10.267, 22.963], [-3.981, 5.238, 22.97], [1.09, 4.0, 22.964], [-0.908, 1.781, 24.333], [-4.528, 8.052, 24.314], [0.548, 6.789, 24.314], [2.014, 2.41, 25.626], [-1.609, 8.669, 25.626], [-3.071, 3.628, 25.698], [-7.44, 7.442, 25.626], [-2.375, 6.157, 25.629], [2.705, 4.945, 25.693], [4.888, 3.038, 25.594], [-5.25, 5.542, 25.596], [-0.188, 4.281, 25.61]]}, "structure_relaxed_in_r2scan": {"lattice_angstrom": [[6.519, 3.764, 0.0], [-8.692, 7.528, 0.0], [1.794, 0.192, 43.235]], "species": ["Nb", "Nb", "Nb", "Nb", "Nb", "Nb", "Nb", "Nb", "Nb", "Sb", "Sb", "Sb", "Nb", "Nb", "Nb", "Se", "Se", "Nb", "Se", "Se", "Se", "Se", "Cd", "Cd", "Cd", "Cd", "Cd", "Se", "Se", "Se", "Se", "Se", "Cd", "Cd", "Cd", "Cd", "Cd", "Se", "Se", "Se", "Se", "Se", "Cd", "Cd", "Cd", "Cd", "Cd", "Se", "Se", "Se", "Se", "Se", "Cd", "Cd", "Cd", "Cd", "Cd", "Se", "Se", "Se", "Se", "Se", "Cd", "Cd", "Cd", "Cd", "Cd", "Se", "Se", "Se", "Se", "Se", "Cd", "Cd", "Cd", "Cd", "Cd", "Se", "Se", "Se", "Se", "Se", "Cd", "Cd", "Cd", "Cd", "Se", "Se", "Se", "Se", "Se", "Nb", "Nb", "Nb", "Nb", "Nb", "Sb", "Sb", "Sb", "Nb", "Nb", "Nb", "Nb", "Nb", "Sb", "Sb", "Nb", "Nb", "Nb", "Nb", "Nb", "Nb", "Sb", "Nb", "Nb", "Nb", "Nb", "Nb", "Nb", "Nb", "Nb", "Nb", "Sb", "Sb", "Sb", "Nb", "Nb", "Nb", "Sb", "Sb", "Sb", "Nb", "Nb", "Nb", "Nb", "Nb", "Nb", "Nb", "Nb", "Nb", "Nb", "Nb", "Nb", "Nb", "Nb", "Nb", "Sb", "Sb", "Sb"], "cartesian_positions_angstrom": [[-1.246, 6.588, -16.192], [-6.332, 7.856, -16.192], [3.804, 5.368, -16.178], [-0.697, 3.824, -15.037], [-4.327, 10.095, -15.03], [1.831, 3.124, -15.004], [0.738, 8.823, -15.012], [-1.804, 9.377, -15.018], [-3.24, 4.349, -14.986], [-3.813, 7.208, -15.009], [-0.164, 0.97, -14.996], [1.278, 5.977, -14.8], [-1.475, 6.688, -13.467], [-6.34, 7.796, -13.442], [3.955, 5.307, -13.328], [-1.834, 4.147, -12.714], [2.99, 2.82, -12.657], [-3.05, 9.731, -12.661], [-0.407, 9.002, -12.613], [-3.815, 7.395, -11.818], [-0.142, 0.747, -11.774], [2.325, 5.92, -11.239], [-2.516, 3.47, -9.525], [2.12, 3.962, -9.428], [-4.306, 7.611, -9.204], [6.624, 3.803, -9.197], [0.077, 7.322, -8.985], [2.243, 1.418, -8.476], [-4.379, 5.055, -8.419], [-2.055, 8.795, -8.431], [4.398, 4.894, -8.321], [-0.27, 4.807, -8.475], [2.173, 1.255, -5.757], [-4.346, 5.018, -5.757], [-2.173, 8.782, -5.757], [4.346, 5.018, -5.757], [0.0, 5.018, -5.757], [-4.346, 7.528, -4.877], [-2.173, 3.764, -4.877], [0.0, 7.528, -4.877], [0.0, 0.0, -4.877], [2.173, 3.764, -4.877], [-4.346, 7.528, -2.212], [-2.173, 3.764, -2.212], [0.0, 7.528, -2.212], [0.0, 0.0, -2.212], [2.173, 3.764, -2.212], [2.173, 1.255, -1.332], [-4.346, 5.018, -1.332], [-2.173, 8.782, -1.332], [4.346, 5.018, -1.332], [0.0, 5.018, -1.332], [2.173, 1.255, 1.332], [-4.346, 5.018, 1.332], [-2.173, 8.782, 1.332], [4.346, 5.018, 1.332], [0.0, 5.018, 1.332], [-4.346, 7.528, 2.212], [-2.173, 3.764, 2.212], [0.0, 7.528, 2.212], [0.0, 0.0, 2.212], [2.173, 3.764, 2.212], [-4.346, 7.528, 4.877], [-2.173, 3.764, 4.877], [0.0, 7.528, 4.877], [0.0, 0.0, 4.877], [2.173, 3.764, 4.877], [2.173, 1.255, 5.757], [-4.346, 5.018, 5.757], [-2.173, 8.782, 5.757], [4.346, 5.018, 5.757], [0.0, 5.018, 5.757], [2.339, 1.289, 8.442], [-4.346, 5.22, 8.444], [-2.284, 8.697, 8.43], [4.269, 5.013, 8.39], [0.088, 4.927, 8.381], [-2.202, 3.768, 9.157], [0.01, 0.047, 9.133], [0.013, 7.495, 9.165], [-4.345, 7.57, 9.569], [2.22, 3.767, 9.495], [-1.02, 3.873, 11.524], [-0.589, 6.864, 11.611], [6.287, 4.004, 11.682], [1.682, 3.902, 12.25], [-1.935, 9.079, 12.605], [-6.469, 8.572, 12.746], [-2.891, 5.731, 12.674], [-1.795, 1.812, 13.337], [1.428, 6.698, 13.516], [-4.14, 7.868, 13.623], [-2.994, 3.709, 14.894], [2.702, 4.907, 14.944], [-7.432, 7.403, 14.98], [2.006, 2.386, 15.02], [4.839, 2.917, 15.114], [-5.26, 5.614, 15.121], [-0.169, 4.28, 15.119], [-1.641, 8.631, 15.178], [-2.365, 6.197, 15.193], [-0.907, 1.737, 16.023], [0.545, 6.822, 16.125], [-4.545, 8.026, 16.361], [3.089, 6.161, 17.592], [1.585, 1.14, 17.651], [-3.97, 5.239, 17.692], [-2.552, 10.241, 17.688], [3.596, 3.312, 17.683], [1.096, 4.001, 17.689], [-1.457, 4.553, 17.697], [-6.524, 5.827, 17.708], [-1.987, 7.413, 17.775], [-0.917, 1.787, 18.934], [-4.551, 8.047, 19.008], [0.57, 6.776, 18.956], [1.981, 2.407, 20.303], [-1.638, 8.674, 20.342], [-3.08, 3.64, 20.305], [-7.435, 7.425, 20.312], [-2.363, 6.152, 20.342], [2.708, 4.916, 20.297], [4.884, 3.036, 20.33], [-5.259, 5.531, 20.341], [-0.187, 4.281, 20.339], [-0.92, 1.775, 21.629], [-4.532, 8.047, 21.662], [0.543, 6.791, 21.64], [1.617, 1.15, 22.958], [-1.993, 7.416, 22.979], [3.076, 6.164, 22.974], [-6.526, 5.834, 22.974], [-1.461, 4.574, 22.982], [3.615, 3.33, 22.977], [-2.54, 10.263, 22.969], [-3.988, 5.235, 22.976], [1.092, 3.989, 22.977], [-0.911, 1.782, 24.334], [-4.533, 8.046, 24.315], [0.546, 6.785, 24.32], [1.991, 2.399, 25.638], [-1.632, 8.669, 25.619], [-3.094, 3.633, 25.691], [-7.427, 7.433, 25.618], [-2.363, 6.16, 25.638], [2.723, 4.934, 25.686], [4.89, 3.034, 25.594], [-5.261, 5.536, 25.595], [-0.188, 4.284, 25.602]]}}], "notes_on_the_results": {"notes": ["in cells 1 and 2 the two interfaces together are rich in the semiconductor's anions, as the search could choose among a face's endings and add atoms; a real contact with fewer to draw on could have another barrier", "at electron barriers under 0.16 eV the Fermi level is inside r²SCAN's own conduction band, whose electrons may hold the barrier up", "the search could add or remove atoms at the chemical potentials given, as if from a reservoir, and the interface energy includes what that gained; had the two crystals been their only source, with pure elements left over, the same cells would give 1.18 J/m², or less if those elements reacted in turn", "the calculated gap is 0.2 to 0.4 eV narrower than the measured one"]}, "run_times": ["structure search with the learned potential PET-MAD, 2 runs (82 to 149 atoms): 487 to 888 s each on 16 vCPUs (AMD EPYC).", "r²SCAN relaxation in our DFT code, 2 runs (82 to 149 atoms): 164 to 397 s each on 16 vCPUs (AMD EPYC, Intel Xeon).", "r²SCAN single point in our DFT code (82 atoms): 256 s on 16 vCPUs (AMD EPYC).", "r²SCAN single point in our DFT code (149 atoms): 230 s on 60 vCPUs (Intel Xeon)."]}